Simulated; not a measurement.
{"subject": "2H-WS₂ with Ta on 2% of the W sites (3.7×10²⁰ cm⁻³)", "series": ["Dopants on 2% of the W sites of 2H-WS₂ (3.7×10²⁰ cm⁻³)", "Ta on W in 2H-WS₂"], "host": {"name": "2H-WS₂", "space_group": "P6_3/mmc", "conventional_vectors_ang": {"a": [3.17, 0.0, 0.0], "b": [-1.585, 2.746, 0.0], "c": [0.0, 0.0, 12.494]}, "about": "Its lattice was relaxed beforehand in our DFT code, with r²SCAN+rVV10. It's the bulk layered crystal, and not a monolayer. Where the cell has several layers, only one holds a dopant.", "conduction_edge_at": "0.53 of the way from Γ to K", "valence_edge_at": "Γ"}, "cell": {"about": "One neutral dopant in a periodic cell with the undoped lattice, so the dopants form an ordered array, all of them substitutional, with no pairs, clusters or compensating defects. It doesn't show whether so much can be dissolved, or how much of it would be active in a real sample. In particular, one neutral dopant can't form a negative DX centre by taking another's electron.", "formula": "W49S100Ta", "nearest_dopants_apart_ang": 12.5, "vectors_ang": [[0.0, 0.0, 12.494], [7.926, 13.729, 0.0], [-7.926, 13.729, 0.0]]}, "structure": {"method": "r²SCAN+rVV10 in VASP 6.6.1 (our patched build), on a k-mesh of 3×3×3, through Γ, with our own optimiser. PBEsol first relaxed 6 starts with no symmetry in a cell of 72 atoms: the dopant on its site, with its neighbours moved out or in, with a bond broken in either of two ways, and shaken. r²SCAN+rVV10 then relaxed the lowest few there, each with the symmetry that it nearly had, and the best once more with no symmetry and a bond stretched. The lowest, and up to three others that might be lower at this concentration, were then relaxed in this cell. A form with less symmetry is taken only if it's lower by about 0.03 eV. In r²SCAN+rVV10, a dopant whose valence differs from the replaced atom's began with a moment, and unless one is given lost it, or was lower without it. A hybrid's own relaxation, which wasn't run, might trap a carrier that this leaves free.", "site": "W site, beside 6 S", "point_group": "-6m2", "keeps_the_site's_symmetry": true, "dopant's_move_ang": 0.0, "bonds_ang": ["S 2.443", "S 2.443", "S 2.443", "S 2.443", "S 2.443", "S 2.443"], "the_replaced_atom's_bonds_ang": ["S 2.409", "S 2.409", "S 2.409", "S 2.409", "S 2.409", "S 2.409"], "atoms_near_the_dopant_ang": ["Ta 0.000 0.000 0.000", "S 0.000 1.865 1.578", "S 0.000 1.865 -1.578", "S 1.615 -0.933 1.578", "S 1.615 -0.933 -1.578", "S -1.615 -0.933 1.578", "S -1.615 -0.933 -1.578", "W -1.590 2.760 0.000", "W 1.595 -2.757 0.000", "W 1.590 2.760 0.000", "W 3.185 -0.003 0.000", "W -1.595 -2.757 0.000", "W -3.185 -0.003 0.000", "S 3.172 1.831 -1.561", "S -3.172 1.831 -1.561", "S 0.000 -3.663 -1.561", "S 3.172 1.831 1.561", "S -3.172 1.831 1.561", "S 0.000 -3.663 1.561"]}, "lattice_strain": {"method": "r²SCAN+rVV10 in VASP 6.6.1 (our patched build): the doped cell's stress, less the undoped cell's and corrected for the plane waves' cutoff and the forces left on its atoms, over the host's stiffness. This is the strain that would free the cell, to first order, averaged over the dopant's orientations. It includes the free carriers' own effect. The bands below are at the undoped lattice, and the gap's further change is the undoped host's under this strain, in r²SCAN+rVV10.", "known_error": "Against measured lattices, for 17 dopants in Si, Ge, diamond, GaAs, GaSb and two oxides, the median error in the strain over the dopants' density was 0.25 Å³, or 9%, with every sign right, which passed our check. In those oxides, Nb's in SrTiO₃ was 1% too large, and Sn's in In₂O₃ 37% too small. It has no layered host.", "mean_linear_strain_percent": -0.045, "by_axis_percent": {"across c": 0.153, "along c": -0.441}, "linear_strain_over_the_dopants'_density_ang3": -1.23, "gap's_further_change_eV": -0.025}, "bands": {"method": "Each method is a self-consistent run in VASP 6.6.1 (our patched build) on the structure above, with a Gaussian smearing of 0.08 eV and no spin–orbit coupling. Our own script unfolds its orbitals by projecting them on the host's Bloch states. A doped cell's band edge is where most of the weight of the host's edge state has gone, so the dopant's own states may lie in the gap beyond it. Where the dopant splits degenerate states, an edge or valley is the mean of those that fold onto one k-point of the cell. Changes are from the same cell with no dopant, and an edge's own shift is against the mean potential at the cores of the host's atoms beyond the dopant's neighbours. A share on an atom is that of the weight within all the atoms' spheres. Carriers count as free where over half of their orbital (or 35%, if that gives a whole number of them) lies on the host's few states nearest the edge, or nearly all on its nearest dozen, and the edge itself holds some. Two filled orbitals that share one such state evenly count as one. The plane waves reach 330 eV, with the PAW files S_GW, Ta_pv and W_sv. The undoped host's Fermi surface for that many carriers comes from fine k-meshes of its primitive cell, in the same method, at 0 K, and gives the rigid bands' values. The unfolded band's shift and slope at one pair of k-points then give the values with the dopant, and those with the same carriers in a uniform background in its place. Those points lie away from the array's Bragg planes, on HSE06's surface for the nearest of 0.5, 1, 2 or 3 carriers in the cell. An ordered array also slows an orbital just by mixing in the host's states that it folds nearby, as a random alloy wouldn't. So the slope is divided by that which the same mixture of up to 14 of the nearest would have in the rigid bands. The Fermi level and the edges keep the array's repulsion between those states, except among nearly level ones, whose mean is taken. The optical mass is ne²/ε₀ωp², with ωp unscreened, so a measured plasma edge lies lower by about √ε∞. It has no enhancement by phonons. None of these functionals has the carriers' dynamical screening, which narrows a real doped crystal's gap, and only the hybrid has part of their exchange. The array folds host states near the valence edge onto each other, and the dopant's self-consistent potential mixes them. The scattering potential is the root-mean-square matrix element between those that first become nearly level, about 0.34 eV from the edge and 0.46 Å⁻¹ apart, times the cell's volume. Where a second band is nearly level at the same wavevector, the mean includes the element with it too, which may be zero by symmetry. In the Born approximation the rate of scattering between them goes as its square. It isn't a mobility, and says nothing of scattering between other states. It's left out where the dopant mixes them strongly with further levels.", "known_error": "The masses missed our check against measured plasma energies: for 10 pairs of host and dopant, HSE06's median error was 32%, and the meta-GGAs' 19 to 34%. In HSE06, Mo in In₂O₃ got no mass, and counts as a miss. P in Ge was within 1%, Sn in In₂O₃ about 10% too light, C in GaAs 45% too heavy, and Nb in SrTiO₃ 65% too light. Two labs' masses for Al in ZnO themselves differ by a factor of 1.8. The rise of the absorption edge, or of the Fermi level over the valence edge, missed our check: for 10 donors in oxides and GaN, HSE06's was always above the measured one, by a median of 0.24 eV, or 82%, and the meta-GGAs' by 0.23 to 0.29 eV. It had the right order in 39 of the 41 pairs of one lab's samples that differ by over 0.05 eV. The gap's narrowing by carriers missed our check: for Si in β-Ga₂O₃ and Zn in GaAs, HSE06 gave only about 12% of that inferred from measurements, and the meta-GGAs about 5%. In our tests on F in ZnO and Al in Si, a cutoff of 620 eV with finer grids moved the meta-GGAs' change of gap, Fermi level and mass by at most 1%. For Al in 54 atoms of Si, a finer k-mesh moved HSE06's by 3%, 1% and under 1%. The array's shape matters. For 147 dopants in two shapes of cell, scaled to one concentration, r²SCAN's change of gap differed by a median of 0.012 eV (28% of it), and for one in ten by over 0.04 eV, or more than its own size. Between two shapes of cell, for 120 donors and acceptors in r²SCAN, the dopant's effect on the Fermi level differed by a median of 0.006 eV (2% of its depth), and for one in ten by over 0.04 eV (9%). Its effect on the mass differed by under 4% of the mass for nine in ten. ", "r²SCAN, a meta-GGA": {"k_mesh": "3×3×3, through Γ", "spin": "It was run without spin.", "outcome": "Each dopant gives 1 free hole to the host's valence band, or 3.7×10²⁰ cm⁻³.", "undoped_gap_eV": 1.149, "gap_change_eV": -0.027, "conduction_edge": {"shift_eV": 0.02, "weight_kept_percent": 99, "on_the_dopant_percent": 0.4}, "valence_edge": {"shift_eV": 0.046, "weight_kept_percent": 97, "on_the_dopant_percent": 2.0}, "next_valleys": [{"band": "conduction", "at": "0.25 of the way from K to H", "from_the_edge_when_undoped_eV": 0.169, "change_eV": 0.005}], "free_holes": {"with_the_dopant": {"fermi_level_below_the_valence_edge_eV": 0.247, "fermi_level_below_the_conduction_edge_eV": 1.37, "optical_mass_in_electron_masses": 0.719, "unscreened_plasma_energy_eV": 0.84}, "undoped_in_a_uniform_background": {"gap_change_eV": 0.005, "fermi_level_below_the_valence_edge_eV": 0.268, "optical_mass_in_electron_masses": 0.707, "unscreened_plasma_energy_eV": 0.847}, "undoped_with_rigid_bands": {"fermi_level_below_the_valence_edge_eV": 0.268, "optical_mass_in_electron_masses": 0.705, "optical_mass_by_axis": {"across c": 0.678, "along c": 0.768}, "unscreened_plasma_energy_eV": 0.848, "states_at_the_fermi_level_per_eV_cm3": 2.1e+21}, "rigid_bands'_change_with_spin_orbit_coupling": {"fermi_level's_depth_eV": -0.001, "optical_mass_percent": 0}}, "band_at_the_fermi_surface": {"slope_over_the_undoped_band's": 0.98, "with_only_the_seven_nearest_put_down_to_the_array": 0.97, "with_the_array's_own_slowing": 0.84, "weight_kept_percent": 87, "on_the_dopant_percent": 3.8, "mostly_in_its_shell": "d", "on_the_replaced_atom_when_undoped_percent": 1.3}, "scattering_potential_for_holes_eV_ang3": 120.0}, "TASK, a meta-GGA made for band gaps": {"k_mesh": "3×3×3, through Γ", "spin": "It was run without spin.", "outcome": "Each dopant gives 1 free hole to the host's valence band, or 3.7×10²⁰ cm⁻³.", "undoped_gap_eV": 1.374, "gap_change_eV": -0.034, "conduction_edge": {"shift_eV": 0.018, "weight_kept_percent": 98, "on_the_dopant_percent": 0.3}, "valence_edge": {"shift_eV": 0.053, "weight_kept_percent": 97, "on_the_dopant_percent": 2.1}, "next_valleys": [{"band": "conduction", "at": "0.25 of the way from K to H", "from_the_edge_when_undoped_eV": 0.022, "change_eV": 0.011}], "free_holes": {"with_the_dopant": {"fermi_level_below_the_valence_edge_eV": 0.256, "fermi_level_below_the_conduction_edge_eV": 1.595, "optical_mass_in_electron_masses": 0.689, "unscreened_plasma_energy_eV": 0.858}, "undoped_in_a_uniform_background": {"gap_change_eV": 0.003, "fermi_level_below_the_valence_edge_eV": 0.279, "optical_mass_in_electron_masses": 0.68, "unscreened_plasma_energy_eV": 0.864}, "undoped_with_rigid_bands": {"fermi_level_below_the_valence_edge_eV": 0.28, "optical_mass_in_electron_masses": 0.679, "optical_mass_by_axis": {"across c": 0.65, "along c": 0.746}, "unscreened_plasma_energy_eV": 0.864, "states_at_the_fermi_level_per_eV_cm3": 2e+21}}, "band_at_the_fermi_surface": {"slope_over_the_undoped_band's": 0.99, "with_only_the_seven_nearest_put_down_to_the_array": 0.97, "with_the_array's_own_slowing": 0.82, "weight_kept_percent": 86, "on_the_dopant_percent": 4.0, "mostly_in_its_shell": "d", "on_the_replaced_atom_when_undoped_percent": 1.3}, "scattering_potential_for_holes_eV_ang3": 130.0}, "LAK, a meta-GGA made for gaps and bonding": {"k_mesh": "3×3×3, through Γ", "spin": "It was run without spin.", "outcome": "Each dopant gives 1 free hole to the host's valence band, or 3.7×10²⁰ cm⁻³.", "undoped_gap_eV": 1.193, "gap_change_eV": -0.03, "conduction_edge": {"shift_eV": 0.02, "weight_kept_percent": 98, "on_the_dopant_percent": 0.4}, "valence_edge": {"shift_eV": 0.051, "weight_kept_percent": 97, "on_the_dopant_percent": 2.0}, "next_valleys": [{"band": "conduction", "at": "0.25 of the way from K to H", "from_the_edge_when_undoped_eV": 0.163, "change_eV": 0.007}], "free_holes": {"with_the_dopant": {"fermi_level_below_the_valence_edge_eV": 0.255, "fermi_level_below_the_conduction_edge_eV": 1.417, "optical_mass_in_electron_masses": 0.7, "unscreened_plasma_energy_eV": 0.851}, "undoped_in_a_uniform_background": {"gap_change_eV": 0.002, "fermi_level_below_the_valence_edge_eV": 0.277, "optical_mass_in_electron_masses": 0.688, "unscreened_plasma_energy_eV": 0.859}, "undoped_with_rigid_bands": {"fermi_level_below_the_valence_edge_eV": 0.277, "optical_mass_in_electron_masses": 0.687, "optical_mass_by_axis": {"across c": 0.664, "along c": 0.738}, "unscreened_plasma_energy_eV": 0.859, "states_at_the_fermi_level_per_eV_cm3": 2.1e+21}}, "band_at_the_fermi_surface": {"slope_over_the_undoped_band's": 0.98, "with_only_the_seven_nearest_put_down_to_the_array": 0.97, "with_the_array's_own_slowing": 0.83, "weight_kept_percent": 87, "on_the_dopant_percent": 3.8, "mostly_in_its_shell": "d", "on_the_replaced_atom_when_undoped_percent": 1.4}, "scattering_potential_for_holes_eV_ang3": 120.0}, "no_result": {"HSE06": "It wasn't run in this cell."}, "agreement": "The methods agree on the number of free carriers. At the undoped lattice the gap narrows in r²SCAN, TASK and LAK. Against the rigid bands', the optical mass changes by no more than 8% in r²SCAN, TASK and LAK."}, "run_times": ["PBEsol relaxation of a doped cell in VASP, 6 runs (72 atoms): 400 to 1,192 s each on 16 vCPUs (AMD EPYC, Intel Xeon).", "r²SCAN+rVV10 relaxation of a doped cell in VASP, 4 runs (72 to 150 atoms): 761 to 2,496 s each on 32 vCPUs (AMD EPYC, Intel Xeon).", "r²SCAN bands of the doped cell in VASP (150 atoms): 2,263 s on 32 vCPUs (AMD EPYC).", "r²SCAN bands of the undoped cell in VASP (150 atoms): 2,547 s on 32 vCPUs (AMD EPYC).", "r²SCAN bands of the undoped cell with carriers in a uniform background in VASP (150 atoms): 1,817 s on 32 vCPUs (AMD EPYC).", "TASK bands of the doped cell in VASP (150 atoms): 2,495 s on 32 vCPUs (AMD EPYC).", "TASK bands of the undoped cell in VASP (150 atoms): 3,076 s on 32 vCPUs (Intel Xeon).", "TASK bands of the undoped cell with carriers in a uniform background in VASP (150 atoms): 2,253 s on 32 vCPUs (AMD EPYC).", "LAK bands of the doped cell in VASP (150 atoms): 2,258 s on 32 vCPUs (AMD EPYC).", "LAK bands of the undoped cell in VASP (150 atoms): 2,008 s on 32 vCPUs (Intel Xeon).", "LAK bands of the undoped cell with carriers in a uniform background in VASP (150 atoms): 1,725 s on 32 vCPUs (AMD EPYC).", "r²SCAN+rVV10 stress of the doped cell in VASP (150 atoms): 4,033 s on 32 vCPUs (AMD EPYC).", "r²SCAN+rVV10 stress of the undoped cell in VASP (150 atoms): 2,596 s on 32 vCPUs (AMD EPYC)."]}